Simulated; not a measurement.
{"material": "P6₃/mmc Co(0001) on P6₂22 NbGe₂(0001)", "family": "joints between two conductors", "design": {"substrate": "NbGe2", "film": "Co", "fit": 1}, "method": "One abrupt interface between two stoichiometric slabs in vacuum, at 0 K, with the film strained to the substrate. Indices are on the axes of each space group's standard setting. Each crystal was relaxed beforehand in r²SCAN+rVV10 in VASP. The learned potential PET-MAD ranked its faces and endings, and with D3 chose the arrangement, and but for magnetic metals and some other magnets set the film's thinning and inner displacements and each slab's far face, which DFT holds as they are. r²SCAN+rVV10 in our DFT code (PAW, 480 eV, dipole correction) relaxed up to 6 Å on each side of the interface, and the same atoms of each slab alone, for up to three pairs of endings. The values are those of the pair with the highest work of separation less the cost of its two cuts, which is the potential's less what the bare slabs gain in DFT.", "check_against_measurements": {"summary": "The works were compared with published values for 30 pairs. The 6 pairs of solid elements, whose values rest on estimated surface energies, were 0.27 J/m² off (root mean square), but the 24 of a metal on a carbide, nitride or boride, mostly measured as liquid drops and then raised by 28% (the median by which the solid metals' calculated surface energies exceed their liquids' measured surface tensions), were 1.3 J/m² too high on average, and their differences hardly beat predicting none (1.15 against 1.26 J/m²). The work functions of 41 faces, nearly all of elements, were 0.31 eV off, and 0.11 eV too low on average. Works between other compounds, and the distance, are unchecked. About a fifth of the library was added after this comparison: most of its magnets, ordered alloys and semimetals, every crystal of over 24 atoms, and those with Pr, Nd or a noble gas.", "properties": {"work of separation": {"bar": "missed, with an error in a change of 1.18 J/m², against a bar of 0.45 and 1.44 for predicting no change", "least_change_taken_as_resolved": "1.45 J/m²"}, "contact potential": {"bar": "missed, with an error in a change of 0.41 eV, against a bar of 0.30 and 0.82 for predicting no change", "least_change_taken_as_resolved": "0.45 eV"}}}, "warnings": ["Nothing tests how far the two crystals would react in time, or whether this interface could be grown. Other faces, endings or oxygen contents can give very different values."], "substrate": {"formula": "NbGe2", "space_group": "P6_222", "lattice_lengths_A": [4.957, 4.957, 6.768], "face": "(0001)", "cells_in_the_ending": 1, "outer_planes_before_relaxing": "NbGe₂, NbGe₂ at 2.3 Å", "on_the_relaxed_bare_face": "each element's outermost atom lies at a depth of 0.0 Å for Ge and 0.2 Å for Nb", "bare_work_function_eV": 4.3}, "film": {"formula": "Co", "space_group": "P6_3/mmc", "lattice_lengths_A": [2.466, 2.466, 4.003], "face": "(0001)", "cells_in_the_ending": 1, "outer_planes_before_relaxing": "Co, Co at 2.0 Å", "note": "The lattice lengths are the unstrained crystal's, and the bare levels the strained film's.", "bare_work_function_eV": 5.05}, "fit": "4 cells of Co(0001) on 1 of NbGe₂(0001), with [2-1-10] along [11-20], in 21.3 Å² and 42 atoms; the film is strained by +0.5% and +0.5% in the plane and −0.5% along its normal", "values": {"work_of_separation_J_per_m2": 4.0, "shortest_distance_across_A": 2.43, "contact_potential_eV": 0.75}, "standard_errors": {}, "definitions": {"work_of_separation_J_per_m2": "The energy to part the interface into two relaxed slabs, with the film still strained.", "shortest_distance_across_A": "The shortest distance between an atom of the substrate and one of the film.", "contact_potential_eV": "The film's work function less the substrate's, on the bare faces that join."}, "search": ["the learned potential PET-MAD, with D3's dispersion, relaxed 32 placings, and has a work of separation of 4.50 J/m² for this one", "NbGe₂ ends, before relaxing and in one cell of its face, in NbGe₂, NbGe₂ at 2.3 Å", "Co ends, before relaxing and in one cell of its face, in Co, Co at 2.0 Å", "the potential has no spin, and was given Ni in place of Co", "in the search, ferromagnetic Co kept its bulk's structure throughout"], "other_endings": [], "bonding": "shortest distance across 2.43 Å (Co–Ge, the film's atom first); contacts within 1.17 times their covalent radii and 0.7 Å of both atoms' shortest: Co–Ge 28.2 per nm² at 2.43–2.55 Å, Co–Nb 4.7 per nm² at 2.43 Å", "structure": {"cell_A": [[4.957, 0.0, 0.0], [-2.478, 4.293, 0.0], [0.0, 0.0, 38.4]], "symbols": "Nb Ge Ge Nb Ge Ge Nb Ge Ge Nb Ge Ge Nb Ge Ge Nb Ge Ge Co Co Co Co Co Co Co Co Co Co Co Co Co Co Co Co Co Co Co Co Co Co Co Co", "substrate_atoms": 18, "positions_from_the_learned_potential_A": [[2.48, 0.0, 7.74], [2.46, 2.82, 7.51], [0.01, 1.47, 7.52], [1.24, 2.15, 9.89], [-1.29, 3.57, 9.84], [3.76, 0.72, 9.85], [3.72, 2.15, 12.11], [1.26, 3.59, 12.11], [1.21, 0.7, 12.11], [0.0, 4.29, 14.35], [2.47, 2.87, 14.36], [-0.01, 1.4, 14.37], [1.24, 2.14, 16.63], [-1.26, 3.62, 16.57], [3.74, 0.65, 16.63], [-1.25, 2.19, 18.74], [1.25, 3.52, 18.97], [1.26, 0.64, 18.95], [1.29, 0.42, 30.89], [2.52, 4.0, 28.9], [1.29, 0.42, 26.91], [2.52, 4.0, 24.92], [1.29, 0.42, 22.93], [2.52, 4.0, 20.94], [3.76, 0.42, 30.89], [0.05, 4.0, 28.9], [3.76, 0.42, 26.91], [0.05, 4.0, 24.92], [3.76, 0.42, 22.93], [0.05, 4.0, 20.94], [0.05, 2.57, 30.89], [3.76, 1.85, 28.9], [0.05, 2.57, 26.91], [3.76, 1.85, 24.92], [0.05, 2.57, 22.93], [3.76, 1.85, 20.94], [2.52, 2.57, 30.89], [1.29, 1.85, 28.9], [2.52, 2.57, 26.91], [1.29, 1.85, 24.92], [2.52, 2.57, 22.93], [1.29, 1.85, 20.94]], "relaxed_positions_A": [[2.48, 0.0, 7.74], [2.46, 2.82, 7.51], [0.01, 1.47, 7.52], [1.24, 2.15, 9.89], [-1.29, 3.57, 9.84], [3.76, 0.72, 9.85], [3.72, 2.15, 12.11], [1.26, 3.59, 12.11], [1.21, 0.7, 12.11], [-0.01, 4.26, 14.37], [2.48, 2.85, 14.36], [-0.0, 1.37, 14.36], [1.26, 2.07, 16.61], [-1.26, 3.51, 16.61], [3.76, 0.62, 16.61], [-1.22, 2.05, 18.82], [1.24, 3.44, 18.9], [1.28, 0.61, 18.9], [1.29, 0.46, 30.97], [2.52, 4.04, 28.98], [1.29, 0.46, 26.99], [2.54, 4.04, 25.04], [1.27, 0.5, 22.91], [2.51, 4.12, 20.88], [3.76, 0.46, 30.97], [0.05, 4.04, 28.98], [3.76, 0.46, 26.99], [0.05, 4.04, 25.04], [3.75, 0.46, 22.98], [0.02, 4.12, 20.89], [0.05, 2.61, 30.97], [3.76, 1.89, 28.98], [0.05, 2.61, 26.99], [3.77, 1.89, 25.02], [0.05, 2.67, 23.01], [3.75, 1.96, 21.26], [2.52, 2.61, 30.97], [1.29, 1.89, 28.98], [2.52, 2.61, 26.99], [1.29, 1.88, 25.02], [2.49, 2.67, 23.01], [1.27, 1.98, 20.99]], "largest_force_eV_per_A": 0.034}, "run_times": ["structure search with the learned potential PET-MAD and D3 (42 atoms): 90 s on 16 vCPUs (AMD EPYC).", "r²SCAN+rVV10 relaxation of a slab in our DFT code, 3 runs (18 to 42 atoms): 43 to 501 s each on 16 vCPUs (AMD EPYC).", "r²SCAN+rVV10 single point of a slab in our DFT code, 3 runs (18 to 42 atoms): 24 to 515 s each on 16 vCPUs (AMD EPYC)."]}